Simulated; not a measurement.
{"formula": "Au4SiSb", "space_group": "P-1", "property": "Bader charges", "method": {"name": "r²SCAN, with Bader's analysis of the density", "program": "our DFT code", "known_error": "In our tests on over 100 crystals, our DFT code's and VASP's mean charges of an element differed by 0.01 e in the median, and by about 0.3 e at most, in perchlorates, where our DFT code's match a calculation with all the electrons."}, "notes": ["Sites are numbered by element in the order of the structure's list, and are given only where an element's atoms differ by 0.05 e or more.", "A Bader charge is not an oxidation state: in a salt it's usually smaller, and in an alloy it also counts how the atoms share the space.", "Our own script averages the atoms' charges, and gives any maximum of the density on a bond between two like atoms of a non-metal or metalloid to those atoms.", "Electrons between the atoms, as in an electride, count as an atom's unless the density has a maximum there.", "The values leave out spin–orbit coupling."], "caution": "The crystal's structure or ground state is in some doubt; see the notes after the results.", "structure": {"cell": {"a": 4.73, "b": 6.907, "c": 8.096, "alpha": 99.2, "beta": 89.99, "gamma": 69.69}, "sites": [["Au", "2i", 0.0223, 0.34, 0.1], ["Au", "2i", -0.1497, 0.8913, 0.3991], ["Au", "2i", 0.3489, 0.9105, 0.8772], ["Au", "2i", 0.302, 0.4009, 0.4312], ["Si", "2i", -0.1347, 0.2537, 0.3641], ["Sb", "2i", 0.4531, 0.2803, 0.8361]], "relaxed_in": "r²SCAN", "starting_structure": "a calculated one from the Alexandria database"}, "values": {"mean_charges_e": {"Au": -0.38, "Si": 0.98, "Sb": 0.55}, "charges_of_unlike_sites_e": {"Au1": -0.41, "Au2": -0.41, "Au3": -0.33, "Au4": -0.38}, "mean_basin_volumes_Å3": {"Au": 21.6, "Si": 11.7, "Sb": 24.1}}, "ground_state": {"method": "r²SCAN", "program": "our DFT code", "energy_above_hull_meV_per_atom": 24, "magnetic_order": "none"}, "notes_on_the_results": {"notes": ["The remaining notes are on the crystal's structure and ground state.", "The crystal's relaxation moved far from the starting structure."]}, "run_times": {"this_property": ["Our DFT code, r²SCAN single point with Bader charges (12 atoms, 378 k-points): 31 s on 16 vCPUs (AMD EPYC)."]}}